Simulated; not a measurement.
{"formula": "AlPS4", "space_group": "P-42c", "property": "surface energy and band edges", "of": {"face": "(0 0 1)", "termination": "2 S, with AlP at 1.13 Å beneath it as cut"}, "method": {"name": "r²SCAN+rVV10 on a slab, with HSE06 for the band edges that are marked so", "program": "dft", "known_error": "In our tests on ten faces, ionisation energies were on average 0.4 eV off in HSE06 and 0.8 in r²SCAN, and up to 1.1 and 1.7 too low (MgO), and seven faces' affinities 0.3 and 0.4 eV off on average, and up to 0.9 and 1.2; the surface energy is untested."}, "notes": ["Layers, chains or molecules can stay where the learned potential left them, with forces under the limit, so the outer atoms' moves are unsure.", "The cut breaks no bond between nearest neighbours.", "The slab is bare and stoichiometric. A learned potential (PET-OMat) chose its cut and starting positions, from which r²SCAN+rVV10 relaxed it, with its middle held. A reconstruction may have been missed.", "The remaining notes are on the crystal's structure and ground state.", "The gap in r²SCAN+rVV10 is typically 20 to 30% too narrow, by our tests."], "values": {"surface_energy_J_per_m2": 0.14, "ionisation_energy_eV": 6.43, "electron_affinity_eV": 3.5, "ionisation_energy_hse06_eV": 6.87, "electron_affinity_hse06_eV": 3.15, "gap_at_face_eV": 2.93, "tensile_surface_stress_averaged_over_directions_N_per_m": 0.2, "outer_atoms_move_out_from_slab_middle_A": {"S": 0.04}}, "structure": {"cell": {"a": 5.678, "c": 8.967}, "sites": [["Al", "2a", 0, 0, 0.25], ["P", "2b", 0.5, 0, 0.25], ["S", "8n", 0.2042, 0.2764, 0.6235]], "relaxed_in": "r²SCAN+rVV10", "starting_structure": "a calculated one from the Materials Project", "slab": {"atoms": 36, "thickness_A": 26.9, "surface_cell": {"a": 5.68, "b": 5.68, "gamma": 90.0}}}, "ground_state": {"method": "r²SCAN+rVV10", "program": "dft", "energy_above_hull_meV_per_atom": 0, "magnetic_order": "none"}, "run_times": {"this_property": ["The learned potential PET-OMat, first guess at the structure, which DFT may not use (12 atoms): 9 s on 4 vCPUs (AMD EPYC).", "The learned potential PET-OMat, screening and relaxations of candidate slabs (at most 128 atoms, 12 faces): 8.5 min on 16 vCPUs (AMD EPYC).", "r²SCAN+rVV10 relaxation in a fixed cell, 2 runs (9 k-points, cell with vacuum): 13 s (36 atoms, 2 steps) and 14 s (24 atoms, 5 steps) on 16 vCPUs (AMD EPYC).", "r²SCAN+rVV10 single point, 3 runs: from 8 s (12 atoms, 48 k-points) to 22 s (24 atoms, 16 k-points, cell with vacuum) on 4 vCPUs (AMD EPYC), summing to 51 s.", "r²SCAN+rVV10 single point (36 atoms, 16 k-points, cell with vacuum): 14 s on 16 vCPUs (AMD EPYC).", "r²SCAN+rVV10 single point with band energies (36 atoms, 16 k-points, bands at 20 k-points, cell with vacuum): 21 s on 16 vCPUs (AMD EPYC).", "r²SCAN+rVV10 single point with band energies (12 atoms, 32 k-points, bands at 1 k-point): 7 s on 4 vCPUs (AMD EPYC).", "HSE06 single point with band energies (12 atoms, 32 k-points, bands at 2 k-points): 17 s on 16 vCPUs (AMD EPYC).", "HSE06 single point (24 atoms, 9 k-points, cell with vacuum): 77 s on 16 vCPUs (AMD EPYC).", "Together these used 3.0 vCPU-hours."]}}